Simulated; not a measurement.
{"formula": "Pb2TmSbO6", "space_group": "C2/c", "property": "band gap under pressure", "method": {"name": "r²SCAN, from cells of slightly less and more volume with the shape and atoms relaxed, at 0 K", "program": "our DFT code", "known_error": "In our tests of r²SCAN on nine mostly stiff crystals without moments, the gap's dE/d ln V was on average 1.0 eV from the measured one and its dE/dP 7 meV per GPa, though a soft crystal's error per GPa can be many times that; none of those tests used our PAW files with 4f in the core."}, "notes": ["With 4f held in the core, the band edges are those of the other electrons, and the real crystal may have a 4f level between them.", "The slopes leave out spin–orbit coupling, which can change them.", "The remaining notes are on the crystal's structure and ground state.", "Tm is calculated as trivalent, with its 4f electrons held in the core, so their moment and levels are left out. Its PAW file is pslibrary's, regenerated with an added f projector that was set by agreement with VASP.", "Tm's empty 4f level may really lie below the conduction band, and narrow the gap.", "The gap in r²SCAN is usually too narrow, unless a real 4f level lies inside it.", "With spin–orbit coupling a gap in r²SCAN is usually too narrow, so it needn't be nearer the real one than the gap without."], "structure": {"cell": {"a": 10.132, "b": 5.83, "c": 10.116, "beta": 108.8}, "sites": [["Pb", "8f", 0.1313, 0.2153, 0.628], ["Tm", "4e", 0, 0.2529, 0.25], ["Sb", "4c", 0.25, 0.25, 0], ["O", "8f", 0.1014, 0.2089, 0.0884], ["O", "8f", 0.1462, 0.0315, 0.8521], ["O", "8f", 0.1535, 0.488, 0.381]], "relaxed_in": "r²SCAN", "starting_structure": "a calculated one from the Materials Project"}, "values": {"gap_slope_with_pressure_meV_per_GPa": -17.7, "gap_slope_with_log_volume_eV": 2.22, "least_direct_gap_slope_with_log_volume_eV": 2.22, "hydrostatic_bulk_modulus_GPa": 126}, "ground_state": {"method": "r²SCAN", "program": "Our DFT code, and our DFT code for spin–orbit coupling", "energy_above_hull_meV_per_atom": 18, "band_gap_eV": 3.29, "band_gap_with_spin_orbit_eV": 3.0, "magnetic_order_without_4f_moments": "none"}, "notes_on_the_results": {"notes": ["With 2% less and more volume (steps of 0.02 in ln V), and the shape and atoms relaxed, the pressure changes by +2.68 and −2.35 GPa, which is a bulk modulus of 126 GPa. Each 1% of volume changes a by 0.37%, b by 0.45% and c by 0.23%, and the angles too.", "The r²SCAN gap changes by −43 meV when squeezed and by +46 meV when stretched, so dE/d ln V is 2.22 eV and dE/dP is −17.7 meV per GPa.", "The gap stays direct, so the least direct gap has nearly the same slope.", "The remaining notes are on the crystal's structure and ground state.", "The earlier builds can't add it with PAW files that hold 4f electrons in the core. The two runs' gaps are 3.00 eV with the coupling and 3.29 eV without it, and the gap that is given adds that change to the ground state's own."]}, "run_times": {"this_property": ["Our DFT code, r²SCAN relaxation in a fixed cell, 7 runs (20 atoms, 160 k-points): from 28 s (4 steps) to 1.9 min (5 steps) on 16 vCPUs (Intel Xeon), summing to 6.2 min.", "Our DFT code, r²SCAN single point with band energies, 3 runs (20 atoms, 32 k-points, bands at 40 k-points): 11 to 24 s each on 16 vCPUs (Intel Xeon), summing to 49 s.", "Together these used 1.9 vCPU-hours."]}}